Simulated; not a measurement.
{"formula": "Y5Si4", "space_group": "Pnma", "property": "a calculation that gave no result", "of": {"calculation": "the Boltzmann equation for a metal", "settings": {"spin-orbit": false, "functional": "PBEsol"}}, "method": {"name": "An attempt at harmonic phonons and their coupling to the electrons by linear response in PBEsol, without spin–orbit coupling, and then at the Boltzmann equation", "program": "dft"}, "caution": "The crystal's structure or ground state is in some doubt; see the notes after the results.", "structure": {"cell": {"a": 7.468, "b": 14.657, "c": 7.683}, "sites": [["Y", "4c", 0.1411, 0.25, 0.0099], ["Y", "8d", 0.0333, 0.598, 0.6835], ["Y", "8d", 0.1862, 0.622, 0.1788], ["Si", "4c", 0.0173, 0.25, 0.6012], ["Si", "4c", 0.2561, 0.25, 0.375], ["Si", "8d", 0.1406, 0.0416, 0.9743]], "relaxed_in": "r²SCAN", "starting_structure": "a calculated one from the Materials Project"}, "ground_state": {"method": "r²SCAN", "program": "dft", "energy_above_hull_meV_per_atom": 12, "magnetic_order": "ferromagnetic", "kind_of_order_is_decided_in_this_method": false}, "notes_on_the_results": {"notes": ["No value is given. The ground state has moments, which a run in PBEsol didn't keep, and this calculation is of the crystal without them. The calculation needed more memory than a run is given here. The run wasn't on the structure given, but on the one to which it relaxes again in PBEsol without moments. It's in PBEsol since the DFT code's linear response in r²SCAN could have outlasted the time that we give a run.", "The remaining notes are on the crystal's structure and ground state.", "The magnetic order is undecided, since the lowest states are too close to rank with confidence. DFT often gives a metal weak moments that the real one lacks, so this one's may not be real."]}, "run_times": {"this_calculation": ["PBEsol single point (36 atoms, 18 k-points): 22 s on 4 vCPUs (AMD EPYC).", "PBEsol single point (36 atoms, 120 k-points): 19 s on 16 vCPUs (AMD EPYC).", "PBEsol relaxation (36 atoms, 48 k-points, 6 steps): 22 s on 16 vCPUs (AMD EPYC).", "PBEsol DFPT electron–phonon coupling with its ground state, Boltzmann resistivity and Eliashberg equations, out of memory (36 atoms, 32 k-points, 4-point q-mesh): 2.5 h on 60 vCPUs (Intel Xeon).", "Together these used 149 vCPU-hours."]}}